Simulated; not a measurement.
{"formula": "Fe7Al3H2", "space_group": "Cmmm", "property": "electric field gradients and quadrupole couplings", "method": {"name": "r²SCAN", "program": "dft", "known_error": "In our tests on 74 crystals, none a known magnet or with a U, 83 quadrupole couplings lay typically 10% from the measured ones, but small ones can be far off, and in four salts with nearly degenerate d orbitals Fe's Mössbauer splittings were mostly 1.6 to 3 times too large."}, "notes": ["The gradients are for atoms at rest. Vzz is the tensor's principal value of largest size. A coupling is the size of eQVzz/h, for the isotope's tabulated quadrupole moment Q (Stone, IAEA, INDC(NDS)-0833, 2021). A site's number counts its element's sites in the structure's order.", "The gradients are those of the magnetic state, whose order, uneven filling of the orbitals or slight distortion can give a site a gradient or an asymmetry that the structure's symmetry forbids. Where it makes a site's atoms differ, the largest is given. An NQR line leaves out the hyperfine field of that order, which would split it.", "Our tests had no ²H.", "The remaining notes are on the crystal's structure and ground state.", "r²SCAN can give a metal moments that are too large, or that the real one lacks, and can choose the wrong order."], "caution": "Some of these results are doubtful; see the notes after them.", "structure": {"cell": {"a": 3.68, "b": 18.623, "c": 3.717}, "sites": [["Fe", "2a", 0, 0, 0], ["Fe", "4i", 0, 0.2023, 0], ["Fe", "4i", 0, 0.4006, 0], ["Fe", "4j", 0, 0.0991, 0.5], ["Al", "2c", 0.5, 0, 0.5], ["Al", "4j", 0, 0.3026, 0.5], ["H", "4i", 0, 0.1004, 0]], "relaxed_in": "r²SCAN", "starting_structure": "a calculated one, made by putting other elements into a structure from the Materials Project or the Crystallography Open Database and relaxing it with the learned potential PET-OMat"}, "values": {"sites": {"Fe1": {"Vzz_1e21_V_per_m2": -1.18, "asymmetry": 0.12}, "Fe2": {"Vzz_1e21_V_per_m2": 2.65, "asymmetry": 0.06}, "Fe3": {"Vzz_1e21_V_per_m2": -0.94, "asymmetry": 0.83}, "Fe4": {"Vzz_1e21_V_per_m2": -0.89, "asymmetry": 0.9}, "Al1": {"Vzz_1e21_V_per_m2": -0.06, "asymmetry": 0.31, "Vzz_axis": "along a", "isotope": "27Al", "quadrupole_coupling_size_MHz": 0.217, "highest_NQR_line_MHz": 0.064}, "Al2": {"Vzz_1e21_V_per_m2": -0.67, "asymmetry": 0.12, "Vzz_axis": "along c", "isotope": "27Al", "quadrupole_coupling_size_MHz": 2.37, "highest_NQR_line_MHz": 0.71}, "H": {"Vzz_1e21_V_per_m2": 0.11, "asymmetry": 0.95, "isotope": "2H", "quadrupole_coupling_size_MHz": 0.0075, "highest_NQR_line_MHz": 0.0074}}}, "ground_state": {"method": "r²SCAN", "program": "dft", "energy_above_hull_meV_per_atom": 43, "magnetic_order": "ferromagnetic"}, "notes_on_the_results": {"notes": ["At Al1, a coarser mesh of k-points changes the gradient by 44%.", "By Löwdin's projections, Al1's p orbital along the axis of Vzz holds 0.95 electrons, and the two across it 0.95 each on average; Al2's p orbital along the axis of Vzz holds 0.96 electrons, and the two across it 0.88 each on average. These counts move charge from anions to cations, so they compare only between sites with like neighbours, and to about 0.03 electron. In our tests an imbalance of under 0.2 electron followed the gradient poorly.", "At Fe1, Fe2, Fe3, Fe4 and H, a coarser mesh of k-points may change the gradient by up to a quarter, or by 0.04 × 10²¹ V/m² where it is small.", "Where the asymmetry is near 1, Vzz's sign and axis say little."]}, "run_times": {"this_property": ["r²SCAN single point with electric field gradients, 2 runs (12 atoms, spin-polarised): 46 s (720 k-points) and 78 s (1,440 k-points) on 16 vCPUs (Intel Xeon).", "r²SCAN single point (12 atoms, 720 k-points, spin-polarised): 97 s on 16 vCPUs (Intel Xeon).", "Together these used 59 vCPU-minutes."]}}